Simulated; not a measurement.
{"formula": "Pb7SnTe8", "space_group": "Fm-3m", "property": "spin–orbit splittings at the band edges", "method": {"name": "r²SCAN with spin–orbit coupling", "program": "dft", "known_error": "In our tests on 11 semiconductors with no atom heavier than tellurium, r²SCAN's split-off energies were typically 5% under the measured ones (in Carrier and Wei, arXiv:cond-mat/0403409), while its gaps are usually too narrow, and its spin splittings have had only one test against measurement (Sakano et al., arXiv:1205.3005)."}, "notes": ["The bands, and so the gap, were made self-consistent with spin–orbit coupling, with no atom moved.", "The remaining notes are on the crystal's structure and ground state.", "Without spin–orbit coupling, the gap in r²SCAN+rVV10 of a compound of Pb, Bi or Po can be far wider than the real one, as it is in PbTe and Bi₂Te₃.", "With spin–orbit coupling a gap in r²SCAN+rVV10 is usually too narrow, so it needn't be nearer the real one than the gap without."], "structure": {"cell": {"a": 12.943}, "sites": [["Pb", "4a", 0, 0, 0], ["Pb", "24d", 0, 0.25, 0.25], ["Sn", "4b", 0.5, 0.5, 0.5], ["Te", "8c", 0.25, 0.25, 0.25], ["Te", "24e", 0.2527, 0, 0]], "relaxed_in": "r²SCAN+rVV10", "starting_structure": "an ordered model of a disordered alloy, made by putting other elements into a structure from the Materials Project or the Crystallography Open Database and relaxing it with the learned potential PET-OMat"}, "values": {"r²SCAN_gap_without_the_coupling_eV": 0.62, "r²SCAN_gap_with_the_coupling_eV": 0.0}, "ground_state": {"method": "r²SCAN+rVV10", "program": "dft", "energy_above_hull_meV_per_atom": 2, "magnetic_order": "none"}, "notes_on_the_results": {"notes": ["With the coupling any gap is under 0.05 eV in this functional, so there are no band edges to tell of."]}, "run_times": {"this_property": ["r²SCAN single point, 2 runs (16 atoms): 8 s (16 k-points) and 16 s (4×4×4 k-mesh) on 4 vCPUs (AMD EPYC).", "r²SCAN single point with band energies, 2 runs (16 atoms, 4×4×4 k-mesh): 12 s (bands at 2 k-points) and 21 s (bands at 20 k-points) on 4 vCPUs (AMD EPYC).", "r²SCAN+SOC single point with band energies (16 atoms, 3×3×3 k-mesh, with a search for the band edges over many further k-points): 16 s on 16 vCPUs (AMD EPYC).", "Together these used 8.1 vCPU-minutes."]}}